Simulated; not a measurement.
{"pair": "N–Ne", "atomic_numbers": [7, 10], "series": ["Short-range repulsion between N and another atom", "Short-range repulsion between Ne and another atom"], "about": "The energy of two neutral atoms as they're pushed together, over that of the separate atoms in the same method. It sets how an ion scatters and slows in plasma etching, sputtering and implantation. Each value is that of the lowest electronic state found with the nuclei at rest. A real collision can be too fast to stay in that state, and can eject electrons, and in a solid the neighbours change the last few eV.", "method": "All-electron calculations in PySCF, spin-unrestricted, with scalar relativity (spin-free X2C), Gaussian nuclei, density fitting and no spin–orbit coupling. The basis is Dyall's uncontracted all-electron triple-zeta one, to which we added even-tempered diffuse functions, and d and f functions in its gaps. It has no counterpoise correction. Of the functionals, r²SCAN is the main one, and only ωB97M-V has a term for dispersion.", "search": "At each distance r²SCAN searched the spins and the numbers of filled σ, π, δ and φ orbitals, in the like double-zeta basis, with real orbitals and the symmetry C2v. It moved one electron at a time, tried the neighbouring distances' configurations and orbitals, and tried opposite spins on the two atoms. The other methods ranked up to twelve of its configurations within 2 eV of its lowest, in that basis. Its own lowest few and each of theirs were then run in the triple-zeta basis, where each method gives its lowest. They all start from r²SCAN's orbitals, so they can miss a state that it puts higher or lacks, as where Hartree–Fock would part the two spins further, or slide into another of the same symmetry. No solution's stability was tested, so one may be a saddle point, and too high. For each free atom, up to eight within 2 eV were run in every method. A d-block atom was also run from every high-spin filling of its s and d orbitals, and of their hybrids. Under about 100 eV, Hartree–Fock then made a like search of its own for the pair, and gives the lower of its two results. MP2 and CCSD(T) weren't run on that search's states.", "correlated_methods": "CCSD(T) is unrestricted MP2 in the triple-zeta basis, plus the difference between CCSD(T) and MP2 in the double-zeta one, without its highest empty orbitals. For the pair it's the lowest over the configurations that are lowest in r²SCAN, ωB97M-V or MP2. A run with an amplitude over 0.6 has broken down, and isn't counted, for the pair or for an atom. CCSD(T) also needs the same Hartree–Fock determinant in both bases. So under 100 eV it isn't given where a jump in the difference between their MP2 correlation energies suggests otherwise, as at about 0.2% of points. MP2 and CCSD(T) correlate all 17 electrons.", "formulas": "ZBL, Kr–C and Molière aren't calculations of this pair. They're the general screened Coulomb formulas that simulators of sputtering and implantation use, with the last two on Firsov's screening length, as in SDTrimSP's manual (Mutzke et al., report IPP 2019-02).", "numerical_checks": "A sample of 89 pairs was searched again, about twice as widely. Atoms with open d shells are the hardest to search, and there is one such atom in 39 of those pairs, and two in 14. Of the sample's 1845 distances, the second search was over 0.05 eV lower at 5 (at worst by 0.08 eV, for Mg–La at 2.2 Å, or 4% of its energy of 2.11 eV), and the first at 4 (at worst by 0.12 eV, for Br–Zr at 2 Å, or 7.1% of its energy of -1.67 eV). At 24 test geometries of 12 pairs, a much finer grid, exact integrals on the same density, and dropping fewer nearly dependent functions each moved r²SCAN's repulsion by at most 0.004 eV, and at most 0.7%.", "lab_check": "This sort of pair hasn't been checked against measurements, which we have only for pairs of noble gases. Pairs of noble gases missed our check against 26 curves of 14 pairs, which were fitted to the scattering of fast beams between 1954 and 1974, and mostly come from one review (Leonas, Sov. Phys. Usp. 15, 266 (1973)). At the middles of those curves, from 0.4 to 78 eV, r²SCAN's closest approach is off by a mean 5.4% (the mark was 5%, the signed mean is +3.7% and the worst 13%), CCSD(T)'s by 5.4% and the ZBL formula's by 9.7%. In its changes between pairs, of a mean 0.61 Å, r²SCAN is off by 21% (the mark was a third), with the right sign in 219 of the 222 over 0.1 Å.", "free_atoms_in_r²SCAN": {"N": {"spin": 3, "highest_filled_level_eV": -8.89}, "Ne": {"spin": 0, "highest_filled_level_eV": -13.97}}, "energies_eV": [{"distance_Å": 0.07, "r²SCAN": 9168.7, "LDA": 9165.5, "PBE0": 9169.8, "ωB97M-V": 9171.3, "Hartree–Fock": 9173.7, "MP2": 9171.2, "CCSD(T)": 9171.3, "ZBL": 8870.9, "Kr–C": 9333.5, "Molière": 8877.1}, {"distance_Å": 0.1, "r²SCAN": 5466.2, "LDA": 5461.7, "PBE0": 5466.7, "ωB97M-V": 5468.3, "Hartree–Fock": 5470.5, "MP2": 5468.1, "CCSD(T)": 5468.1, "ZBL": 5243.8, "Kr–C": 5567.4, "Molière": 5307.8}, {"distance_Å": 0.125, "r²SCAN": 3836.0, "LDA": 3831.2, "PBE0": 3835.9, "ωB97M-V": 3837.4, "Hartree–Fock": 3838.9, "MP2": 3836.9, "CCSD(T)": 3836.9, "ZBL": 3682.5, "Kr–C": 3935.6, "Molière": 3760.0}, {"distance_Å": 0.15, "r²SCAN": 2817.6, "LDA": 2812.8, "PBE0": 2817.2, "ωB97M-V": 2818.5, "Hartree–Fock": 2819.6, "MP2": 2817.8, "CCSD(T)": 2817.8, "ZBL": 2713.0, "Kr–C": 2919.9, "Molière": 2793.8}, {"distance_Å": 0.2, "r²SCAN": 1684.4, "LDA": 1679.4, "PBE0": 1683.6, "ωB97M-V": 1684.7, "Hartree–Fock": 1685.5, "MP2": 1684.1, "CCSD(T)": 1683.9, "ZBL": 1615.2, "Kr–C": 1767.9, "Molière": 1695.9}, {"distance_Å": 0.25, "r²SCAN": 1112.9, "LDA": 1108.2, "PBE0": 1112.5, "ωB97M-V": 1113.7, "Hartree–Fock": 1115.1, "MP2": 1114.0, "CCSD(T)": 1114.0, "ZBL": 1041.5, "Kr–C": 1163.5, "Molière": 1121.4}, {"distance_Å": 0.3, "r²SCAN": 767.8, "LDA": 763.5, "PBE0": 767.3, "ωB97M-V": 768.4, "Hartree–Fock": 769.6, "MP2": 768.8, "CCSD(T)": 769.0, "ZBL": 707.8, "Kr–C": 808.6, "Molière": 786.5}, {"distance_Å": 0.35, "r²SCAN": 538.7, "LDA": 535.2, "PBE0": 538.2, "ωB97M-V": 539.2, "Hartree–Fock": 540.0, "MP2": 539.5, "CCSD(T)": 539.7, "ZBL": 499.8, "Kr–C": 583.9, "Molière": 576.1}, {"distance_Å": 0.4, "r²SCAN": 381.8, "LDA": 378.9, "PBE0": 381.5, "ωB97M-V": 382.3, "Hartree–Fock": 382.9, "MP2": 382.6, "CCSD(T)": 382.7, "ZBL": 363.5, "Kr–C": 433.8, "Molière": 436.1}, {"distance_Å": 0.45, "r²SCAN": 273.6, "LDA": 271.0, "PBE0": 273.3, "ωB97M-V": 274.0, "Hartree–Fock": 274.9, "MP2": 274.5, "CCSD(T)": 274.5, "ZBL": 270.7, "Kr–C": 329.5, "Molière": 338.7}, {"distance_Å": 0.5, "r²SCAN": 198.1, "LDA": 195.8, "PBE0": 197.9, "ωB97M-V": 198.5, "Hartree–Fock": 199.6, "MP2": 199.0, "CCSD(T)": 199.1, "ZBL": 205.7, "Kr–C": 254.8, "Molière": 268.5}, {"distance_Å": 0.6, "r²SCAN": 107.4, "LDA": 105.4, "PBE0": 107.1, "ωB97M-V": 107.7, "Hartree–Fock": 108.5, "MP2": 108.0, "CCSD(T)": 108.1, "ZBL": 124.5, "Kr–C": 158.8, "Molière": 176.4}, {"distance_Å": 0.7, "r²SCAN": 61.3, "LDA": 59.23, "PBE0": 61.01, "ωB97M-V": 61.31, "Hartree–Fock": 62.18, "MP2": 61.87, "CCSD(T)": 61.97, "ZBL": 79.21, "Kr–C": 103.4, "Molière": 120.8}, {"distance_Å": 0.8, "r²SCAN": 36.12, "LDA": 34.29, "PBE0": 35.79, "ωB97M-V": 36.03, "Hartree–Fock": 37.98, "MP2": 36.53, "CCSD(T)": 36.6, "ZBL": 52.33, "Kr–C": 69.7, "Molière": 85.18}, {"distance_Å": 0.9, "r²SCAN": 22.37, "LDA": 20.77, "PBE0": 22.07, "ωB97M-V": 22.25, "Hartree–Fock": 24.12, "MP2": 22.76, "CCSD(T)": 22.8, "ZBL": 35.59, "Kr–C": 48.28, "Molière": 61.25}, {"distance_Å": 1.0, "r²SCAN": 14.67, "LDA": 13.29, "PBE0": 14.43, "ωB97M-V": 14.55, "Hartree–Fock": 16.4, "MP2": 15.09, "CCSD(T)": 15.09, "ZBL": 24.77, "Kr–C": 34.21, "Molière": 44.7}, {"distance_Å": 1.1, "r²SCAN": 10.21, "LDA": 9.018, "PBE0": 10.02, "ωB97M-V": 10.09, "Hartree–Fock": 11.95, "MP2": 10.66, "CCSD(T)": 10.63, "ZBL": 17.58, "Kr–C": 24.7, "Molière": 33.0}, {"distance_Å": 1.2, "r²SCAN": 7.529, "LDA": 6.478, "PBE0": 7.382, "ωB97M-V": 7.4, "Hartree–Fock": 9.246, "MP2": 7.993, "CCSD(T)": 7.931, "ZBL": 12.67, "Kr–C": 18.12, "Molière": 24.57}, {"distance_Å": 1.3, "r²SCAN": 5.855, "LDA": 4.92, "PBE0": 5.733, "ωB97M-V": 5.706, "Hartree–Fock": 7.501, "MP2": 6.322, "CCSD(T)": 6.218, "ZBL": 9.259, "Kr–C": 13.46, "Molière": 18.44}, {"distance_Å": 1.4, "r²SCAN": 4.796, "LDA": 3.961, "PBE0": 4.683, "ωB97M-V": 4.615, "Hartree–Fock": 6.319, "MP2": 5.245, "CCSD(T)": 5.097, "ZBL": 6.848, "Kr–C": 10.12, "Molière": 13.92}, {"distance_Å": 1.5, "r²SCAN": 3.968, "LDA": 3.385, "PBE0": 3.97, "ωB97M-V": 3.91, "Hartree–Fock": 4.633, "MP2": 4.238, "CCSD(T)": 4.219, "ZBL": 5.121, "Kr–C": 7.672, "Molière": 10.56}, {"distance_Å": 1.6, "r²SCAN": 2.717, "LDA": 2.234, "PBE0": 2.727, "ωB97M-V": 2.787, "Hartree–Fock": 3.226, "MP2": 2.92, "CCSD(T)": 2.904, "ZBL": 3.868, "Kr–C": 5.863, "Molière": 8.049}, {"distance_Å": 1.8, "r²SCAN": 1.251, "LDA": 0.926, "PBE0": 1.27, "ωB97M-V": 1.294, "Hartree–Fock": 1.542, "MP2": 1.363, "CCSD(T)": 1.352, "ZBL": 2.267, "Kr–C": 3.489, "Molière": 4.73}, {"distance_Å": 2.0, "r²SCAN": 0.56, "LDA": 0.347, "PBE0": 0.58, "ωB97M-V": 0.585, "Hartree–Fock": 0.726, "MP2": 0.621, "CCSD(T)": 0.614, "ZBL": 1.373, "Kr–C": 2.117, "Molière": 2.814}, {"distance_Å": 2.2, "r²SCAN": 0.241, "LDA": 0.104, "PBE0": 0.258, "ωB97M-V": 0.255, "Hartree–Fock": 0.338, "MP2": 0.274, "CCSD(T)": 0.269, "ZBL": 0.856, "Kr–C": 1.303, "Molière": 1.691}, {"distance_Å": 2.4, "r²SCAN": 0.097, "LDA": 0.009, "PBE0": 0.11, "ωB97M-V": 0.106, "Hartree–Fock": 0.156, "MP2": 0.116, "CCSD(T)": 0.112, "ZBL": 0.547, "Kr–C": 0.81, "Molière": 1.025}, {"distance_Å": 2.6, "r²SCAN": 0.034, "LDA": -0.021, "PBE0": 0.044, "ωB97M-V": 0.04, "Hartree–Fock": 0.071, "MP2": 0.046, "CCSD(T)": 0.043, "ZBL": 0.357, "Kr–C": 0.509, "Molière": 0.626}], "closest_approach": {"about": "The turning point of a head-on collision with that energy in the centre-of-mass frame, by interpolating each method's energies.", "values": [{"energy_eV": 1, "distance_Å": {"r²SCAN": 1.857, "LDA": 1.783, "PBE0": 1.862, "ωB97M-V": 1.866, "Hartree–Fock": 1.915, "MP2": 1.88, "CCSD(T)": 1.877, "ZBL": 2.133, "Kr–C": 2.311, "Molière": 2.41}, "formulas'_errors_in_%_of_r²SCAN's_distance": {"ZBL": 14.9, "Kr–C": 24.5, "Molière": 29.8}, "of_the_methods_but_Hartree–Fock": {"spread_in_%_of_r²SCAN's_distance": 5.2, "against_ZBL": "all stop the atoms closer together"}}, {"energy_eV": 3, "distance_Å": {"r²SCAN": 1.575, "LDA": 1.536, "PBE0": 1.576, "ωB97M-V": 1.58, "Hartree–Fock": 1.62, "MP2": 1.593, "CCSD(T)": 1.592, "ZBL": 1.694, "Kr–C": 1.86, "Molière": 1.975}, "formulas'_errors_in_%_of_r²SCAN's_distance": {"ZBL": 7.5, "Kr–C": 18.0, "Molière": 25.4}, "of_the_methods_but_Hartree–Fock": {"spread_in_%_of_r²SCAN's_distance": 3.6, "against_ZBL": "all stop the atoms closer together"}}, {"energy_eV": 10, "distance_Å": {"r²SCAN": 1.106, "LDA": 1.072, "PBE0": 1.101, "ωB97M-V": 1.103, "Hartree–Fock": 1.167, "MP2": 1.121, "CCSD(T)": 1.12, "ZBL": 1.275, "Kr–C": 1.404, "Molière": 1.52}, "formulas'_errors_in_%_of_r²SCAN's_distance": {"ZBL": 15.2, "Kr–C": 26.9, "Molière": 37.4}, "of_the_methods_but_Hartree–Fock": {"spread_in_%_of_r²SCAN's_distance": 4.4, "against_ZBL": "all stop the atoms closer together"}}, {"energy_eV": 30, "distance_Å": {"r²SCAN": 0.837, "LDA": 0.826, "PBE0": 0.835, "ωB97M-V": 0.837, "Hartree–Fock": 0.85, "MP2": 0.84, "CCSD(T)": 0.841, "ZBL": 0.946, "Kr–C": 1.04, "Molière": 1.132}, "formulas'_errors_in_%_of_r²SCAN's_distance": {"ZBL": 13.0, "Kr–C": 24.1, "Molière": 35.2}, "of_the_methods_but_Hartree–Fock": {"spread_in_%_of_r²SCAN's_distance": 1.8, "against_ZBL": "all stop the atoms closer together"}}, {"energy_eV": 100, "distance_Å": {"r²SCAN": 0.612, "LDA": 0.609, "PBE0": 0.612, "ωB97M-V": 0.613, "Hartree–Fock": 0.614, "MP2": 0.613, "CCSD(T)": 0.614, "ZBL": 0.647, "Kr–C": 0.708, "Molière": 0.753}, "formulas'_errors_in_%_of_r²SCAN's_distance": {"ZBL": 5.7, "Kr–C": 15.7, "Molière": 23.0}, "of_the_methods_but_Hartree–Fock": {"spread_in_%_of_r²SCAN's_distance": 0.8, "against_ZBL": "all stop the atoms closer together"}}, {"energy_eV": 300, "distance_Å": {"r²SCAN": 0.436, "LDA": 0.4347, "PBE0": 0.4359, "ωB97M-V": 0.4362, "Hartree–Fock": 0.4366, "MP2": 0.4364, "CCSD(T)": 0.4365, "ZBL": 0.4322, "Kr–C": 0.4679, "Molière": 0.4756}, "formulas'_errors_in_%_of_r²SCAN's_distance": {"ZBL": -0.9, "Kr–C": 7.3, "Molière": 9.1}, "of_the_methods_but_Hartree–Fock": {"spread_in_%_of_r²SCAN's_distance": 0.4, "against_ZBL": "all stop the atoms farther apart"}}, {"energy_eV": 1000, "distance_Å": {"r²SCAN": 0.264, "LDA": 0.2634, "PBE0": 0.2639, "ωB97M-V": 0.2641, "Hartree–Fock": 0.2643, "MP2": 0.2641, "CCSD(T)": 0.2641, "ZBL": 0.255, "Kr–C": 0.2701, "Molière": 0.2654}, "formulas'_errors_in_%_of_r²SCAN's_distance": {"ZBL": -3.4, "Kr–C": 2.3, "Molière": 0.5}, "of_the_methods_but_Hartree–Fock": {"spread_in_%_of_r²SCAN's_distance": 0.3, "against_ZBL": "all stop the atoms farther apart"}}, {"energy_eV": 3000, "distance_Å": {"r²SCAN": 0.1447, "LDA": 0.1445, "PBE0": 0.1446, "ωB97M-V": 0.1447, "Hartree–Fock": 0.1447, "MP2": 0.1447, "CCSD(T)": 0.1447, "ZBL": 0.1414, "Kr–C": 0.1476, "Molière": 0.1437}, "formulas'_errors_in_%_of_r²SCAN's_distance": {"ZBL": -2.2, "Kr–C": 2.0, "Molière": -0.7}, "of_the_methods_but_Hartree–Fock": {"spread_in_%_of_r²SCAN's_distance": 0.1, "against_ZBL": "all stop the atoms farther apart"}}]}, "momentum_transfer_cross_section": {"about": "The classical scattering integral of 1 − cos θ over the impact area, at that energy in the centre-of-mass frame, by our own quadrature. A calculated curve counts only where it's positive, so the pair's attraction is left out. The nuclear stopping is the energy that the moving atom loses to one at rest, integrated over the impact area, and so is that area times half its loss in a head-on collision. It's for the elements' mean masses, and leaves out electronic stopping.", "values": [{"energy_eV": 100, "area_Å²": {"r²SCAN": 1.43, "LDA": 1.41, "PBE0": 1.43, "ωB97M-V": 1.43, "Hartree–Fock": 1.45, "MP2": 1.44, "CCSD(T)": 1.44, "ZBL": 1.7, "Kr–C": 2.05, "Molière": 2.38}, "formulas'_errors_in_%_of_r²SCAN's_area": {"ZBL": 18.7, "Kr–C": 42.8, "Molière": 66.2}, "nuclear_stopping": {"N on Ne": {"energy_in_the_laboratory_eV": 169, "eV_Å²": {"r²SCAN": 117.0, "ZBL": 139.0}}, "Ne on N": {"energy_in_the_laboratory_eV": 244, "eV_Å²": {"r²SCAN": 169.0, "ZBL": 201.0}}}}, {"energy_eV": 300, "area_Å²": {"r²SCAN": 0.766, "LDA": 0.761, "PBE0": 0.766, "ωB97M-V": 0.767, "Hartree–Fock": 0.769, "MP2": 0.768, "CCSD(T)": 0.769, "ZBL": 0.8, "Kr–C": 0.949, "Molière": 1.03}, "formulas'_errors_in_%_of_r²SCAN's_area": {"ZBL": 4.4, "Kr–C": 23.9, "Molière": 34.4}, "nuclear_stopping": {"N on Ne": {"energy_in_the_laboratory_eV": 508, "eV_Å²": {"r²SCAN": 188.0, "ZBL": 197.0}}, "Ne on N": {"energy_in_the_laboratory_eV": 732, "eV_Å²": {"r²SCAN": 271.0, "ZBL": 283.0}}}}, {"energy_eV": 1000, "area_Å²": {"r²SCAN": 0.322, "LDA": 0.321, "PBE0": 0.322, "ωB97M-V": 0.323, "Hartree–Fock": 0.323, "MP2": 0.323, "CCSD(T)": 0.323, "ZBL": 0.304, "Kr–C": 0.348, "Molière": 0.347}, "formulas'_errors_in_%_of_r²SCAN's_area": {"ZBL": -5.8, "Kr–C": 8.1, "Molière": 7.7}, "nuclear_stopping": {"N on Ne": {"energy_in_the_laboratory_eV": 1694, "eV_Å²": {"r²SCAN": 264.0, "ZBL": 249.0}}, "Ne on N": {"energy_in_the_laboratory_eV": 2441, "eV_Å²": {"r²SCAN": 381.0, "ZBL": 359.0}}}}, {"energy_eV": 3000, "area_Å²": {"r²SCAN": 0.111, "LDA": 0.111, "PBE0": 0.111, "ωB97M-V": 0.111, "Hartree–Fock": 0.111, "MP2": 0.111, "CCSD(T)": 0.111, "ZBL": 0.105, "Kr–C": 0.117, "Molière": 0.112}, "formulas'_errors_in_%_of_r²SCAN's_area": {"ZBL": -5.3, "Kr–C": 5.0, "Molière": 0.9}, "nuclear_stopping": {"N on Ne": {"energy_in_the_laboratory_eV": 5082, "eV_Å²": {"r²SCAN": 274.0, "ZBL": 259.0}}, "Ne on N": {"energy_in_the_laboratory_eV": 7322, "eV_Å²": {"r²SCAN": 394.0, "ZBL": 373.0}}}}]}, "electronic_states": {"about": "In r²SCAN. The screening is the energy as a share of the bare nuclei's repulsion. The spin is the excess of electrons with one spin over those with the other, or 2S. Where S² is well over S(S + 1), the determinant mixes several spin states, and its spin needn't be the true ground state's. Other methods' spins are given where their lowest configuration's differs. A dipole is positive if the second atom's end is. The next configuration's energy is over the lowest's, and is given only where one that was run lies within 1 eV. It has to differ in its numbers of σ, π, δ or φ electrons, or of doubly filled orbitals.", "values": [{"distance_Å": 0.07, "screening": 0.637, "electrons": "10 σ, 7 π", "spin": 1, "S²": 0.76, "highest_filled_level_eV": -7.67, "dipole_D": -0.4, "starts_tried": 4}, {"distance_Å": 0.1, "screening": 0.542, "electrons": "10 σ, 7 π", "spin": 1, "S²": 0.76, "highest_filled_level_eV": -7.33, "dipole_D": -0.69, "starts_tried": 5}, {"distance_Å": 0.125, "screening": 0.476, "electrons": "10 σ, 7 π", "spin": 1, "S²": 0.77, "highest_filled_level_eV": -7.22, "dipole_D": -0.89, "starts_tried": 6}, {"distance_Å": 0.15, "screening": 0.419, "electrons": "10 σ, 7 π", "spin": 1, "S²": 0.77, "highest_filled_level_eV": -7.17, "dipole_D": -1.06, "starts_tried": 6}, {"distance_Å": 0.2, "screening": 0.334, "electrons": "10 σ, 7 π", "spin": 1, "S²": 0.8, "highest_filled_level_eV": -7.06, "dipole_D": -1.32, "starts_tried": 6}, {"distance_Å": 0.25, "screening": 0.276, "electrons": "11 σ, 6 π", "spin": 3, "S²": 3.76, "highest_filled_level_eV": -5.46, "dipole_D": -1.32, "starts_tried": 10}, {"distance_Å": 0.3, "screening": 0.229, "electrons": "11 σ, 6 π", "spin": 3, "S²": 3.75, "highest_filled_level_eV": -5.3, "dipole_D": -0.86, "starts_tried": 11}, {"distance_Å": 0.35, "screening": 0.187, "electrons": "11 σ, 6 π", "spin": 3, "S²": 3.75, "highest_filled_level_eV": -5.0, "dipole_D": -0.67, "starts_tried": 10}, {"distance_Å": 0.4, "screening": 0.152, "electrons": "11 σ, 6 π", "spin": 3, "S²": 3.75, "highest_filled_level_eV": -4.78, "dipole_D": -0.18, "starts_tried": 13}, {"distance_Å": 0.45, "screening": 0.122, "electrons": "11 σ, 6 π", "spin": 3, "S²": 3.75, "highest_filled_level_eV": -4.52, "dipole_D": 0.28, "starts_tried": 14}, {"distance_Å": 0.5, "screening": 0.0983, "electrons": "11 σ, 6 π", "spin": 3, "S²": 3.75, "highest_filled_level_eV": -4.17, "dipole_D": 0.13, "starts_tried": 15}, {"distance_Å": 0.6, "screening": 0.0639, "electrons": "11 σ, 6 π", "spin": 3, "S²": 3.75, "highest_filled_level_eV": -3.24, "dipole_D": -1.28, "starts_tried": 12}, {"distance_Å": 0.7, "screening": 0.0426, "electrons": "10 σ, 7 π", "spin": 1, "S²": 0.82, "highest_filled_level_eV": -1.66, "dipole_D": 5.37, "spin_in_other_methods": {"PBE0": 3, "Hartree–Fock": 3, "MP2": 3, "CCSD(T)": 3}, "next_configuration_eV": 0.09, "starts_tried": 12}, {"distance_Å": 0.8, "screening": 0.0287, "electrons": "10 σ, 7 π", "spin": 1, "S²": 0.76, "highest_filled_level_eV": -2.08, "dipole_D": 5.0, "starts_tried": 11}, {"distance_Å": 0.9, "screening": 0.02, "electrons": "10 σ, 7 π", "spin": 1, "S²": 0.76, "highest_filled_level_eV": -2.77, "dipole_D": 4.57, "starts_tried": 10}, {"distance_Å": 1.0, "screening": 0.0146, "electrons": "10 σ, 7 π", "spin": 1, "S²": 0.76, "highest_filled_level_eV": -3.41, "dipole_D": 4.18, "starts_tried": 8}, {"distance_Å": 1.1, "screening": 0.0111, "electrons": "10 σ, 7 π", "spin": 1, "S²": 0.76, "highest_filled_level_eV": -3.92, "dipole_D": 3.76, "starts_tried": 6}, {"distance_Å": 1.2, "screening": 0.00896, "electrons": "10 σ, 7 π", "spin": 1, "S²": 0.76, "highest_filled_level_eV": -4.33, "dipole_D": 3.3, "starts_tried": 5}, {"distance_Å": 1.3, "screening": 0.00755, "electrons": "10 σ, 7 π", "spin": 1, "S²": 0.76, "highest_filled_level_eV": -4.67, "dipole_D": 2.84, "starts_tried": 6}, {"distance_Å": 1.4, "screening": 0.00666, "electrons": "10 σ, 7 π", "spin": 1, "S²": 0.76, "highest_filled_level_eV": -4.96, "dipole_D": 2.4, "next_configuration_eV": 0.96, "starts_tried": 8}, {"distance_Å": 1.5, "screening": 0.0059, "electrons": "11 σ, 6 π", "spin": 3, "S²": 3.76, "highest_filled_level_eV": -4.79, "dipole_D": 1.59, "spin_in_other_methods": {"LDA": 1, "ωB97M-V": 1}, "next_configuration_eV": 0.16, "starts_tried": 9}, {"distance_Å": 1.6, "screening": 0.00431, "electrons": "11 σ, 6 π", "spin": 3, "S²": 3.76, "highest_filled_level_eV": -5.79, "dipole_D": 1.24, "starts_tried": 7}, {"distance_Å": 1.8, "screening": 0.00223, "electrons": "11 σ, 6 π", "spin": 3, "S²": 3.75, "highest_filled_level_eV": -7.18, "dipole_D": 0.73, "starts_tried": 7}, {"distance_Å": 2.0, "screening": 0.00111, "electrons": "11 σ, 6 π", "spin": 3, "S²": 3.75, "highest_filled_level_eV": -7.98, "dipole_D": 0.41, "starts_tried": 7}, {"distance_Å": 2.2, "screening": 0.000526, "electrons": "11 σ, 6 π", "spin": 3, "S²": 3.75, "highest_filled_level_eV": -8.42, "dipole_D": 0.23, "starts_tried": 7}, {"distance_Å": 2.4, "screening": 0.000231, "electrons": "11 σ, 6 π", "spin": 3, "S²": 3.75, "highest_filled_level_eV": -8.65, "dipole_D": 0.12, "starts_tried": 7}, {"distance_Å": 2.6, "screening": 8.9e-05, "electrons": "11 σ, 6 π", "spin": 3, "S²": 3.75, "highest_filled_level_eV": -8.78, "dipole_D": 0.06, "starts_tried": 7}]}, "convergence_with_the_basis": [{"distance_Å": 0.15, "r²SCAN_eV": {"double_zeta": 2824.5, "triple_zeta": 2817.6, "quadruple_zeta": 2817.4}, "triple_over_quadruple_in_%": 0.0}, {"distance_Å": 0.45, "r²SCAN_eV": {"double_zeta": 277.1, "triple_zeta": 273.6, "quadruple_zeta": 273.3}, "triple_over_quadruple_in_%": 0.1}, {"distance_Å": 0.8, "r²SCAN_eV": {"double_zeta": 36.98, "triple_zeta": 36.12, "quadruple_zeta": 36.06}, "triple_over_quadruple_in_%": 0.2}, {"distance_Å": 1.6, "r²SCAN_eV": {"double_zeta": 2.735, "triple_zeta": 2.717, "quadruple_zeta": 2.715}, "triple_over_quadruple_in_%": 0.1}], "against_VASP": {"about": "How close VASP's PAW files can come. These are other runs than those above: r²SCAN without spin and with Fermi smearing of 0.3 eV, for the pair and its atoms, so that both codes treat spin and occupations alike. The values are free energies. VASP had its PBE-made files, a cubic box of 11 Å and the stated cutoff. Its error is against PySCF with all electrons, and includes those of its frozen cores, its overlapping spheres, its cutoff and its box, and that of PySCF's basis. The box's reached 3.5% in tests with Cs, at 3 eV. VASP's error is given as a percentage only where the all-electron repulsion is over 3 eV. A null is a run that didn't converge or finish, as VASP's may not where its spheres overlap far.", "values": [{"distance_Å": 0.5, "all_electrons_eV": 195.9, "VASP_eV": {"N and Ne at 400 eV": 225.1, "N_h_GW and Ne_GW at 900 eV": 231.4}, "error_in_%": {"N and Ne at 400 eV": 14.9, "N_h_GW and Ne_GW at 900 eV": 18.1}}, {"distance_Å": 0.6, "all_electrons_eV": 105.0, "VASP_eV": {"N and Ne at 400 eV": 120.2, "N_h_GW and Ne_GW at 900 eV": 122.3}, "error_in_%": {"N and Ne at 400 eV": 14.4, "N_h_GW and Ne_GW at 900 eV": 16.5}}, {"distance_Å": 0.7, "all_electrons_eV": 58.2, "VASP_eV": {"N and Ne at 400 eV": 66.09, "N_h_GW and Ne_GW at 900 eV": 65.19}, "error_in_%": {"N and Ne at 400 eV": 13.6, "N_h_GW and Ne_GW at 900 eV": 12.0}}, {"distance_Å": 0.8, "all_electrons_eV": 33.18, "VASP_eV": {"N and Ne at 400 eV": 37.69, "N_h_GW and Ne_GW at 900 eV": 35.55}, "error_in_%": {"N and Ne at 400 eV": 13.6, "N_h_GW and Ne_GW at 900 eV": 7.2}}, {"distance_Å": 0.9, "all_electrons_eV": 19.5, "VASP_eV": {"N and Ne at 400 eV": 22.17, "N_h_GW and Ne_GW at 900 eV": 20.22}, "error_in_%": {"N and Ne at 400 eV": 13.7, "N_h_GW and Ne_GW at 900 eV": 3.7}}, {"distance_Å": 1.0, "all_electrons_eV": 11.85, "VASP_eV": {"N and Ne at 400 eV": 13.27, "N_h_GW and Ne_GW at 900 eV": 12.11}, "error_in_%": {"N and Ne at 400 eV": 12.0, "N_h_GW and Ne_GW at 900 eV": 2.2}}, {"distance_Å": 1.1, "all_electrons_eV": 7.431, "VASP_eV": {"N and Ne at 400 eV": 8.086, "N_h_GW and Ne_GW at 900 eV": 7.576}, "error_in_%": {"N and Ne at 400 eV": 8.8, "N_h_GW and Ne_GW at 900 eV": 2.0}}, {"distance_Å": 1.2, "all_electrons_eV": 4.766, "VASP_eV": {"N and Ne at 400 eV": 5.041, "N_h_GW and Ne_GW at 900 eV": 4.863}, "error_in_%": {"N and Ne at 400 eV": 5.8, "N_h_GW and Ne_GW at 900 eV": 2.1}}, {"distance_Å": 1.3, "all_electrons_eV": 3.104, "VASP_eV": {"N and Ne at 400 eV": 3.227, "N_h_GW and Ne_GW at 900 eV": 3.169}, "error_in_%": {"N and Ne at 400 eV": 3.9, "N_h_GW and Ne_GW at 900 eV": 2.1}}, {"distance_Å": 1.4, "all_electrons_eV": 2.054, "VASP_eV": {"N and Ne at 400 eV": 2.112, "N_h_GW and Ne_GW at 900 eV": 2.095}}, {"distance_Å": 1.5, "all_electrons_eV": 1.395, "VASP_eV": {"N and Ne at 400 eV": 1.427, "N_h_GW and Ne_GW at 900 eV": 1.418}}, {"distance_Å": 1.6, "all_electrons_eV": 0.988, "VASP_eV": {"N and Ne at 400 eV": 1.005, "N_h_GW and Ne_GW at 900 eV": 1.0}}]}, "run_times": ["a free atom's levels in PySCF, in r²SCAN and then Hartree–Fock, to choose its frozen core, 2 runs (1 atoms): 2 s each on 16 vCPUs (AMD EPYC).", "all-electron runs of a free atom in PySCF: a search of its configurations in r²SCAN, and then LDA, PBE0, ωB97M-V, Hartree–Fock, MP2 and CCSD(T), 2 runs (1 atoms): 5 to 9 s each on 16 vCPUs (AMD EPYC).", "all-electron runs of the pair at each distance in PySCF: a search of its configurations in r²SCAN, and then LDA, PBE0, ωB97M-V, Hartree–Fock, MP2 and CCSD(T) (2 atoms): 586 s on 16 vCPUs (AMD EPYC).", "a search of the pair's configurations, in all-electron Hartree–Fock in PySCF (2 atoms): 33 s on 16 vCPUs (Intel Xeon).", "all-electron r²SCAN single points without spin in PySCF, of the pair and its atoms (2 atoms): 32 s on 16 vCPUs (Intel Xeon)."]}